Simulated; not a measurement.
{"formula": "KLiNpBr5", "space_group": "C2/c", "property": "band gap", "method": {"name": "HSE06, without phonons or spin–orbit coupling", "program": "dft", "known_error": "We have no test on such magnets, and in our tests on four magnetic dioxides of actinides HSE06 missed the measured gap by 0.3 eV on average."}, "notes": ["The least direct gap is taken within one spin.", "Spin–orbit coupling, which is left out, splits a partly filled f shell, and may change this gap markedly.", "Coordinates of k are in the reciprocal axes of the conventional cell.", "The remaining notes are on the crystal's structure and ground state.", "A partly filled 5f shell has several states in r²SCAN, and a calculation can end in one that is up to 0.1 eV per atom above the lowest, with another gap and another ranking of the magnetic orders.", "The ground state's moments on neptunium are the spins alone, without the orbital moments that spin–orbit coupling brings. The real moments on neptunium, and their order, may be quite different, or they may vanish.", "r²SCAN puts the filled 5f levels of neptunium too high and the empty ones too low, so the real gap may be much wider than r²SCAN's, as it was by 1.5 to 2 eV in our tests of three dioxides.", "r²SCAN+rVV10 can choose the wrong magnetic order, or give one to a crystal that really has none."], "caution": "The crystal's structure or ground state is in some doubt; see the notes after the results.", "structure": {"cell": {"a": 9.115, "b": 12.545, "c": 10.255, "beta": 111.7}, "sites": [["K", "4e", 0, 0.3673, 0.25], ["Li", "4e", 0, 0.6867, 0.25], ["Np", "4a", 0, 0, 0], ["Br", "4e", 0, 0.106, 0.25], ["Br", "8f", 0.1332, 0.2, 0.6274], ["Br", "8f", 0.1803, 0.43, 0.9502]], "relaxed_in": "r²SCAN+rVV10", "starting_structure": "a calculated one from the Alexandria database"}, "values": {"band_gap_eV": 3.6, "gap_type": "indirect, but nearly direct", "valence_top_at": "Γ", "conduction_bottom_at": "zone-boundary point k = (0, 1, 0)", "least_direct_gap_eV": 3.62, "least_direct_gap_at": "Γ", "band_gap_with_spin_orbit_eV": null}, "ground_state": {"method": "r²SCAN+rVV10", "program": "dft", "energy_above_hull_meV_per_atom": 73, "band_gap_eV": 1.8, "band_gap_with_spin_orbit_eV": 1.63, "magnetic_order": "ferromagnetic", "kind_of_order_is_decided_in_this_method": false}, "notes_on_the_results": {"notes": ["Both edges belong to the majority spin.", "HSE06 with spin–orbit coupling isn't set up here for magnets. The change that the coupling makes in r²SCAN+rVV10 would leave a gap of 3.44 eV, but what it does to this partly filled shell there needn't hold in HSE06.", "The remaining notes are on the crystal's structure and ground state.", "The magnetic order is undecided, since the lowest states are too close to rank with confidence."]}, "run_times": {"this_property": ["HSE06 single point with band energies (16 atoms, 18 k-points, bands at 4 k-points, spin-polarised): 15 min on 16 vCPUs (Intel Xeon).", "HSE06 single point with band energies (16 atoms, 18 k-points, bands at 4 k-points, spin-polarised): 6.2 min on 32 vCPUs (Intel Xeon).", "PBEsol+U single point, with its SCF unconverged (16 atoms, 9 k-points, spin-polarised): 98 s on 4 vCPUs (Intel Xeon).", "PBEsol+U single point, 2 runs (16 atoms, 9 k-points, spin-polarised): 23 s to 3.6 min each on 4 vCPUs (Intel Xeon).", "PBEsol+U search for the lowest filling of the orbitals (16 atoms, 9 k-points, spin-polarised, light settings): 5.2 min on 4 vCPUs (Intel Xeon).", "Together these used 8.0 vCPU-hours."]}}